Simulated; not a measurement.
{"formula": "Cs2RuO4", "space_group": "Pnma", "property": "lattice thermal conductivity", "of": {"temperature_K": 300}, "method": {"name": "the phonons' Boltzmann equation with three-phonon, four-phonon and isotope scattering but none by spins, and wave-like tunnelling between branches, on forces from r²SCAN", "program": "The DFT code, phono3py 4.13 and FourPhonon 1.3, with our own scripts for the force constants", "known_error": "In our tests near 300 K, some in PBEsol, crystals that were too anharmonic for this method or had imaginary modes came out at 0.3 to 4 times the measured value."}, "notes": ["The crystal is taken as perfectly ordered, and any mixing of its elements on one kind of site, as in a solid solution, would usually lower the conductivity, and greatly if their masses differ widely.", "An element's sites are numbered in the order in which the structure lists them.", "Wavevectors q are in the reciprocal axes of the conventional cell.", "The remaining notes are on the crystal's structure and ground state.", "r²SCAN can choose the wrong magnetic order, or give one to a crystal that really has none."], "caution": "Some of these results are doubtful; see the notes after them.", "values": {"conductivity_W_per_m_K": null}, "structure": {"cell": {"a": 8.529, "b": 6.462, "c": 11.503}, "sites": [["Cs", "4c", 0.0105, 0.25, 0.2033], ["Cs", "4c", 0.3351, 0.25, 0.914], ["Ru", "4c", 0.2749, 0.25, 0.5787], ["O", "4c", 0.2029, 0.25, 0.4334], ["O", "4c", 0.4815, 0.25, 0.5826], ["O", "8d", 0.1986, 0.0261, 0.6477]], "relaxed_in": "r²SCAN", "starting_structure": "a calculated one from the Materials Project"}, "ground_state": {"method": "r²SCAN", "program": "dft", "energy_above_hull_meV_per_atom": 0, "magnetic_order": "antiferromagnetic"}, "notes_on_the_results": {"notes": ["The conductivity isn't settled, since at 300 K the calculated widths of its phonons are on average 39.7% of their frequencies, counting none as over 100%, and we trust this perturbation theory only up to 8%. Without four-phonon scattering, whose calculated rates are unsure once they are so high, the mean width would be 5.5%. The fitted force constants give no imaginary phonon.", "The solution itself came to 0.36 W/(m K), as a mean over directions. That and the figures below may be far off, and count as no values. In our tests, crystals that were too anharmonic mostly came out at 0.4 to 0.9 times their measured conductivities, but CuI at 4 times. The force constants were fitted to the forces in 26 randomly displaced supercells, with Born charges found by perturbation theory with PBEsol+U, on the crystal as relaxed in that, with a U of 3.5 eV on Ru.", "By direction, the solution came to 0.40 W/(m K) along a, 0.36 along b and 0.32 along c.", "The forces are those of the antiferromagnetic state that was calculated, at 0 K. Its spins then have less symmetry than the crystal, so the fit averages the force constants over their domains, and misses the harmonic forces by 0.6%. Heat that the spins carry is left out, and so is their scattering of phonons. That scattering would lower the lattice's part, above all where the spins are disordered. In our test at 300 K, MnF₂, MnO and MnTe, and NiO and Fe₂O₃ with a U, came out at 0.7 to 1.4 times their measured conductivities, but Cr₂O₃ at 3.4 times.", "The heat capacity is 1.54 MJ/(m³ K). In displacements as large as classical thermal motion's, the cubic forces are 22% of the harmonic ones. The strongest bonds set that figure, which says little of a loosely held atom. Over all the modes, most of which carry little heat, the phonons' widths are on average 39.7% of their frequencies, and would be 5.5% without four-phonon scattering. Four-phonon collisions make 57% of the scattering of those that carry the heat.", "Half of the heat is carried by phonons below 24 cm⁻¹, and nine tenths below 70, in a spectrum that reaches 846 and whose widest gap runs from 274 to 759. Half is carried by free paths of over 1.7 nm, in modes that hold 0.52% of the heat capacity. Half is carried by phonons that are faster than 1.4 km/s, and half by those that live longer than 1.3 ps. These medians follow whichever modes still carry the heat, so more scattering can raise them.", "By frequency, in steps of 25 cm⁻¹ from zero, the shares of the heat are 52, 29, 10, 2, 1, 0, 0, 0, 0 and 2%, with 4% above 250. By branch, counted from the lowest at each wavevector, the first 6 carry 18, 32, 15, 2, 4 and 2%, and the other 78 together 26%.", "These are the 8 modes with the largest shares of the heat on this mesh of 175 wavevectors, each with its number of equivalent wavevectors, its frequency, speed and lifetime, and their joint share: branch 2 at q = (1/5, 0, 0), ×2, 12 cm⁻¹, 1.6 km/s, 15 ps, 8.6%; branch 2 at q = (1/5, 0, 1/5), ×4, 16 cm⁻¹, 1.5 km/s, 6.4 ps, 5.6%; branch 3 at q = (0, 0, 1/5), ×2, 16 cm⁻¹, 2.7 km/s, 3.7 ps, 4.3%; branch 3 at q = (1/5, 0, 1/5), ×4, 28 cm⁻¹, 2.5 km/s, 1.9 ps, 4.2%; branch 1 at q = (1/5, 0, 0), ×2, 12 cm⁻¹, 1.5 km/s, 7.9 ps, 4.1%; branch 2 at q = (0, 0, 1/5), ×2, 9 cm⁻¹, 1.5 km/s, 10 ps, 3.6%; branch 2 at q = (1/5, 1/7, 1/5), ×8, 19 cm⁻¹, 1.5 km/s, 2.0 ps, 2.9%; branch 1 at q = (1/5, 0, 1/5), ×4, 14 cm⁻¹, 1.4 km/s, 3.6 ps, 2.5%. The modes nearest Γ also stand for the longer waves that the mesh misses, so their shares, and those of the lowest frequencies, depend on the mesh. The four-phonon rates are sampled at random, so the lifetime and share of a mode that is scattered mostly that way can be far off.", "It would be 73% higher without four-phonon scattering, the same with one isotope of each element, and the same by relaxation times, which treat every collision as resisting the flow. Tunnelling between modes gives 82% of it, or 0.30 W/(m K), which is left out of the shares of the heat above. Our own correction for the longest sound waves, which phono3py's mesh samples poorly, gives 3% of the conductivity. In grains of 100 nm, whose walls scatter every phonon, it is 0.36 W/(m K), or 100% as much. That includes 0.30 W/(m K) of tunnelling, which was calculated again with the walls' scattering added to the modes' widths. Of the heat in those grains, tunnelling aside, half is carried below 25 cm⁻¹ and nine tenths below 73, and the lowest three branches carry 63%. With tunnelling, the conductivity within such a grain is 0.40 W/(m K) along a, 0.36 along b and 0.32 along c. Tunnelling isn't calculated again for the mean values without four-phonon scattering and with one isotope of each element, but is held at 0.30 W/(m K).", "By the fitted force constants, the lowest optical mode at Γ is 28 cm⁻¹, with 65% of its kinetic energy on Cs (35% on Cs2 and 29% on Cs1), 23% on O (14% on O3) and 12% on Ru; and the lowest mode of the waves that double the cell, at q = (0, 0, 1/2), is 18 cm⁻¹, moving the atoms mostly along b, with 60% of its kinetic energy on Cs (30% on Cs2 and 30% on Cs1), 22% on Ru and 17% on O. Under 40 cm⁻¹ the fit can be off by tens of cm⁻¹, and can hide a weak instability. A mode can be low because its atoms are heavy, so these shares needn't show which atom is held most loosely.", "At 300 K its phonons are strongly damped. Heat then also shifts their frequencies, which is left out, and can change the value by a third or more.", "A separate calculation of its harmonic spectrum, by frozen waves, found no imaginary mode at its own wavevectors.", "The remaining notes are on the crystal's structure and ground state.", "Without a U, the gap in r²SCAN of a compound with moments on an open d shell can be several times too narrow.", "The ground state leaves out spin–orbit coupling, which is strong on Ru, and can change or remove the moments, and with them the order and any gap."]}, "run_times": {"this_property": ["Drawing of randomly displaced supercells: 4 s on 4 vCPUs (AMD EPYC).", "r²SCAN single point, 28 runs (spin-polarised): from 70 s (168 atoms, 2 k-points) to 4.2 min (224 atoms, 4 k-points) on 16 vCPUs (AMD EPYC), summing to 64 min.", "r²SCAN single point, 2 runs (280 atoms, 2×2×2 k-mesh, spin-polarised): 8.8 to 11 min each on 32 vCPUs (Intel Xeon).", "PBEsol+U single point, 3 runs (56 atoms, spin-polarised): from 14 s (12 k-points) to 38 s (36 k-points) on 16 vCPUs (AMD EPYC), summing to 74 s.", "PBEsol+U search for the lowest filling of the orbitals (56 atoms, 2 k-points, spin-polarised, light settings): 40 s on 4 vCPUs (AMD EPYC).", "PBEsol+U relaxation (56 atoms, 12 k-points, spin-polarised, 8 steps): 63 s on 16 vCPUs (AMD EPYC).", "PBEsol+U single point with band energies, 2 runs (56 atoms, 36 k-points, spin-polarised): 1.7 min (bands at 39 k-points) and 1.8 min (bands at 58 k-points) on 16 vCPUs (AMD EPYC).", "PBEsol+U DFPT permittivity and Born charges with their ground state (56 atoms, 24 k-points, further k-points of its own for the field's response, spin-polarised): 3.9 min on 16 vCPUs (AMD EPYC).", "phono3py and FourPhonon, phonon Boltzmann transport with three-phonon scattering and randomly sampled four-phonon processes, after a fit of force constants to given forces (28 atoms, 175 three-phonon q-points): 5.7 min on 16 vCPUs (AMD EPYC).", "Together these used 32 vCPU-hours."]}}